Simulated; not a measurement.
{"material": "amorphous Ga₂O₃ on monolayer MoSe₂", "family": "amorphous insulators on monolayer channels", "design": {"channel": "MoSe2", "host": "Ga", "guest": null, "share": 0.3, "nitrogen": 0}, "what": "one periodic stack of amorphous Ga₂O₃ and monolayer MoSe₂, with two interfaces", "formula": "Ga58Mo12H8O91Se24", "method": "A stack is periodic, with one perfect trigonal prismatic sheet of 12 formula units between the two faces of a film of the insulator. The film was melted and quenched alone by the learned potential PET-MAD, with every mass set to 25 u, and four hydrogens on each face, which extra anions balance (two H₂O in an oxide). Restraints kept it within 21 Å, the anions apart, and each hydrogen on an anion near its face. That potential, with D3's dispersion, laid the sheet on the film and set the stack's height. Then r²SCAN+rVV10 relaxed its atoms for up to about eight steps at Γ, and r²SCAN at one other k-point lined up the sheet and the film's middle by the potentials at their atoms. The insulator's edges are medians over 6 cells of the glass alone, which PET-MAD quenched and r²SCAN relaxed. They are from PBE0 with 1/ε∞ of exact exchange, in one snapshot of PET-MAD's zero-point and 300 K vibrations. The sheet is cut from the 2H crystal, as r²SCAN+rVV10 relaxes that. Its edges are the free sheet's in HSE06, each moved as spin–orbit coupling moves r²SCAN's. The code is our DFT code, but for the crystal, the spin–orbit shifts and the glass's ε∞, which are VASP's.", "check_against_measurements": {"summary": "This method failed its check, against 20 barriers for holes by photoemission on MoS₂ and WS₂ of one or more layers. A change of insulator was 1.31 eV off (root mean square), where 0.5 was allowed and predicting no change gives 1.28. The values were 1.0 eV off, and the worst, one each of TiO₂ and ZnO, 2.5 eV. Three changes of channel on silica were 0.95 eV off, against 0.57. Six conduction edges by internal photoemission were from 0.4 eV too low to 1.4 eV too high. These figures are from before hydrogen was tethered to the anions in the melt. The channel's gap, which the barrier for electrons subtracts, is unchecked, as are the density, the permittivity and the bonds.", "properties": {}}, "caveats": ["The barriers rest on the dipoles of the film's faces, which the potential and the assumed amount of hydrogen set, and the standard errors leave that out. The potential feels no long-range field, and nothing keeps a film unpolarised. So a stack's barriers are for the film's middle, between faces whose own can differ by 2 eV. An insulator that is grown on a sheet may meet it quite differently, and its screening of the sheet's gap isn't included.", "A stack has a gap if r²SCAN gives it over 0.3 eV at its one k-point. The others are averaged in, and the mean is unsound if they are the majority.", "By our own rule, a cell is partly crystallised if its cations' strongest Bragg peak is over half a perfect crystal's. Glassy ones have 0.15 to 0.4 of it, and some lie between.", "The hybrid's gaps of these glasses can miss those of real films by about 2 eV either way. Silica's is 9.9 eV against a measured 8.9 (Afanas'ev and Stesmans, 2000).", "The quick quench leaves defects in some films, such as molecules of water, or silicon with under four anions."], "this_stack": {"electron_barrier_ev": 0.029, "hole_barrier_ev": 2.858, "r2scan_gap_at_one_k_point_ev": 1.785}, "mean_of_all_stacks": {"electron_barrier_ev": -0.38, "hole_barrier_ev": 3.267, "percent_with_a_gap": 100.0}, "partly_crystallised": false, "strongest_bragg_peak_of_the_cations": 0.265, "closest_pair_across_without_hydrogen": {"atoms": "Se–Ga", "angstrom": 2.65}, "hydrogens_on_no_anion": 0, "oxygens_with_two_or_more_hydrogens": 1, "quench_ps": 14.7, "structure_from_learned_potential": {"lattice_angstrom": [[11.46, 0.0, 0.0], [-5.73, 9.924, 0.0], [0.0, 0.0, 24.38]], "sites_fractional": [["Mo", 0.1925, 0.656, 0.0613], ["Se", 0.859, 0.3241, 0.9939], ["Se", 0.8592, 0.3224, 0.1296], ["Mo", 0.363, 0.9892, 0.0587], ["Se", 0.0242, 0.6551, 0.9942], ["Se", 0.0265, 0.6568, 0.1302], ["Mo", 0.1922, 0.1569, 0.0609], ["Se", 0.8569, 0.8235, 0.9963], ["Se", 0.8604, 0.8237, 0.1304], ["Mo", 0.358, 0.4908, 0.0612], ["Se", 0.0237, 0.1551, 0.9936], ["Se", 0.0273, 0.1571, 0.1296], ["Mo", 0.5257, 0.823, 0.0613], ["Se", 0.1914, 0.4892, 0.9931], ["Se", 0.1916, 0.4899, 0.1295], ["Mo", 0.5237, 0.3216, 0.0626], ["Se", 0.191, 0.9884, 0.9928], ["Se", 0.1994, 0.9902, 0.1256], ["Mo", 0.6906, 0.6557, 0.063], ["Se", 0.3593, 0.3237, 0.9933], ["Se", 0.3556, 0.324, 0.1289], ["Mo", 0.8587, 0.9909, 0.0628], ["Se", 0.527, 0.6564, 0.9936], ["Se", 0.5233, 0.6567, 0.1298], ["Mo", 0.6925, 0.1563, 0.0613], ["Se", 0.3593, 0.8197, 0.992], ["Se", 0.3591, 0.8238, 0.1285], ["Mo", 0.8585, 0.4894, 0.0625], ["Se", 0.5287, 0.1602, 0.9925], ["Se", 0.5248, 0.1537, 0.1288], ["Mo", 0.0259, 0.8219, 0.062], ["Se", 0.6896, 0.4877, 0.9961], ["Se", 0.6909, 0.4888, 0.131], ["Mo", 0.0259, 0.3231, 0.0615], ["Se", 0.6934, 0.99, 0.9936], ["Se", 0.691, 0.9899, 0.1299], ["O", 0.726, 0.9643, 0.4763], ["Ga", 0.2976, 0.1261, 0.6041], ["O", 0.649, 0.2476, 0.7416], ["O", 0.6471, 0.8361, 0.5915], ["Ga", 0.8979, 0.5437, 0.5192], ["O", 0.6571, 0.4306, 0.8293], ["O", 0.2634, 0.8872, 0.2693], ["O", 0.1666, 0.9498, 0.7708], ["O", 0.089, 0.2275, 0.6776], ["Ga", 0.7325, 0.9958, 0.3106], ["Ga", 0.3355, 0.0676, 0.4881], ["O", 0.178, 0.4278, 0.5672], ["Ga", 0.7586, 0.3953, 0.6965], ["O", 0.8183, 0.7345, 0.4006], ["Ga", 0.0685, 0.2501, 0.6026], ["Ga", 0.2989, 0.1392, 0.3687], ["Ga", 0.2456, 0.0285, 0.2435], ["O", 0.6656, 0.4861, 0.712], ["Ga", 0.555, 0.7756, 0.7737], ["Ga", 0.3222, 0.5905, 0.3077], ["O", 0.3971, 0.3167, 0.3414], ["O", 0.2274, 0.2387, 0.5833], ["Ga", 0.5788, 0.1485, 0.3851], ["Ga", 0.7595, 0.7474, 0.3269], ["O", 0.4224, 0.2364, 0.6648], ["O", 0.9013, 0.1096, 0.2867], ["O", 0.3663, 0.6536, 0.7677], ["O", 0.6427, 0.5741, 0.3099], ["O", 0.9297, 0.4707, 0.7222], ["O", 0.7228, 0.1995, 0.5333], ["O", 0.2052, 0.7004, 0.592], ["O", 0.6621, 0.3375, 0.3623], ["O", 0.9311, 0.861, 0.3039], ["O", 0.7191, 0.7418, 0.5021], ["O", 0.7906, 0.7268, 0.7915], ["Ga", 0.6029, 0.2611, 0.517], ["O", 0.2517, 0.1396, 0.4402], ["O", 0.1945, 0.756, 0.7138], ["O", 0.4383, 0.2095, 0.8317], ["Ga", 0.8301, 0.3731, 0.388], ["O", 0.9522, 0.3348, 0.6311], ["O", 0.1645, 0.0149, 0.6632], ["O", 0.4865, 0.7097, 0.4609], ["O", 0.9416, 0.8722, 0.5845], ["Ga", 0.0294, 0.0482, 0.2804], ["O", 0.6069, 0.7046, 0.7189], ["O", 0.1616, 0.5116, 0.6733], ["O", 0.9845, 0.6449, 0.2897], ["Ga", 0.6206, 0.2492, 0.8148], ["O", 0.8546, 0.9616, 0.6769], ["O", 0.4656, 0.8666, 0.5443], ["O", 0.6864, 0.8376, 0.2674], ["Ga", 0.4943, 0.9146, 0.6171], ["O", 0.1192, 0.3736, 0.7772], ["O", 0.6805, 0.285, 0.6368], ["O", 0.7527, 0.1973, 0.4152], ["Ga", 0.567, 0.6919, 0.6431], ["Ga", 0.4061, 0.5222, 0.4417], ["Ga", 0.2516, 0.9367, 0.6991], ["Ga", 0.0366, 0.9051, 0.5191], ["Ga", 0.4857, 0.4086, 0.6871], ["Ga", 0.8311, 0.9409, 0.6012], ["O", 0.8961, 0.1161, 0.5783], ["O", 0.4384, 0.1916, 0.5491], ["O", 0.4641, 0.5155, 0.5241], ["Ga", 0.0243, 0.3528, 0.7075], ["O", 0.2124, 0.6459, 0.3518], ["O", 0.2125, 0.6301, 0.4712], ["Ga", 0.7826, 0.2105, 0.6045], ["O", 0.2052, 0.9973, 0.5461], ["O", 0.8268, 0.6404, 0.9059], ["O", 0.4133, 0.5104, 0.2613], ["O", 0.279, 0.8829, 0.4731], ["O", 0.9205, 0.5769, 0.5979], ["Ga", 0.95, 0.6978, 0.4204], ["Ga", 0.0616, 0.5493, 0.3084], ["O", 0.946, 0.3761, 0.3367], ["Ga", 0.6323, 0.5574, 0.4973], ["Ga", 0.689, 0.0211, 0.8322], ["O", 0.1741, 0.0322, 0.3169], ["Ga", 0.0427, 0.0529, 0.6995], ["O", 0.6645, 0.0543, 0.648], ["O", 0.6527, 0.8368, 0.8393], ["O", 0.9876, 0.4532, 0.5304], ["O", 0.9901, 0.6649, 0.8098], ["Ga", 0.0083, 0.1921, 0.804], ["Ga", 0.3392, 0.4217, 0.5749], ["O", 0.4265, 0.5991, 0.3678], ["O", 0.9717, 0.7265, 0.4962], ["Ga", 0.2788, 0.7665, 0.5263], ["Ga", 0.3002, 0.4734, 0.7855], ["Ga", 0.593, 0.8169, 0.5172], ["Ga", 0.4152, 0.9231, 0.313], ["Ga", 0.3337, 0.0424, 0.8038], ["Ga", 0.1201, 0.4389, 0.4908], ["O", 0.7031, 0.8674, 0.3707], ["O", 0.1504, 0.2393, 0.2637], ["O", 0.6285, 0.9604, 0.7583], ["O", 0.549, 0.4872, 0.43], ["Ga", 0.895, 0.7115, 0.6203], ["Ga", 0.8077, 0.6029, 0.8345], ["Ga", 0.017, 0.6516, 0.7347], ["O", 0.8639, 0.0748, 0.8501], ["O", 0.9823, 0.0305, 0.7709], ["O", 0.6313, 0.1294, 0.8577], ["Ga", 0.2432, 0.7579, 0.413], ["O", 0.3633, 0.4396, 0.8542], ["O", 0.5122, 0.1614, 0.4547], ["O", 0.7057, 0.4518, 0.5172], ["Ga", 0.0764, 0.8217, 0.3112], ["O", 0.7227, 0.6731, 0.6373], ["Ga", 0.2922, 0.6717, 0.6973], ["Ga", 0.5189, 0.7781, 0.3911], ["O", 0.4496, 0.7655, 0.6603], ["Ga", 0.5251, 0.1509, 0.6824], ["O", 0.4155, 0.0782, 0.3491], ["O", 0.4122, 0.4128, 0.7549], ["Ga", 0.8094, 0.15, 0.4796], ["O", 0.4387, 0.5046, 0.6392], ["O", 0.4253, 0.7695, 0.2792], ["O", 0.9771, 0.8945, 0.8717], ["O", 0.9358, 0.7322, 0.6965], ["O", 0.3898, 0.2102, 0.239], ["Ga", 0.7656, 0.0469, 0.7082], ["O", 0.11, 0.802, 0.3859], ["O", 0.9938, 0.2461, 0.4753], ["O", 0.0812, 0.1941, 0.3678], ["O", 0.4251, 0.867, 0.3858], ["O", 0.3957, 0.998, 0.6389], ["O", 0.4118, 0.028, 0.7411], ["Ga", 0.7543, 0.6782, 0.7167], ["Ga", 0.0742, 0.5224, 0.602], ["O", 0.2344, 0.3898, 0.4541], ["Ga", 0.0467, 0.2875, 0.3141], ["O", 0.2568, 0.911, 0.8609], ["O", 0.8822, 0.2021, 0.7449], ["Ga", 0.3285, 0.3271, 0.2734], ["O", 0.0849, 0.9952, 0.217], ["O", 0.986, 0.9879, 0.4661], ["O", 0.9003, 0.5199, 0.433], ["Ga", 0.5782, 0.4406, 0.361], ["Ga", 0.109, 0.1898, 0.4406], ["O", 0.1466, 0.2268, 0.8563], ["Ga", 0.0772, 0.8471, 0.8313], ["Ga", 0.4747, 0.3839, 0.821], ["O", 0.6071, 0.047, 0.3169], ["Ga", 0.8083, 0.868, 0.4441], ["Ga", 0.8528, 0.9042, 0.8265], ["O", 0.1544, 0.4664, 0.2787], ["H", 0.5108, 0.7865, 0.2633], ["H", 0.507, 0.5472, 0.2769], ["H", 0.7339, 0.8546, 0.2329], ["H", 0.4636, 0.2191, 0.2615], ["H", 0.2726, 0.3479, 0.8638], ["H", 0.2758, 0.9378, 0.899], ["H", 0.1136, 0.152, 0.8814], ["H", 0.8828, 0.7388, 0.9064]]}, "structure_after_r2scan": {"lattice_angstrom": [[11.46, 0.0, 0.0], [-5.73, 9.924, 0.0], [0.0, 0.0, 24.38]], "sites_fractional": [["Mo", 0.2431, 0.6612, 0.0664], ["Se", 0.9094, 0.3281, 0.9989], ["Se", 0.9117, 0.3268, 0.1356], ["Mo", 0.4154, 0.994, 0.0659], ["Se", 0.0743, 0.6595, 0.9989], ["Se", 0.0775, 0.66, 0.1361], ["Mo", 0.2435, 0.1628, 0.0663], ["Se", 0.91, 0.8266, 0.0008], ["Se", 0.9077, 0.8245, 0.1354], ["Mo", 0.4102, 0.4961, 0.0654], ["Se", 0.0757, 0.1597, 0.9988], ["Se", 0.0772, 0.1622, 0.1343], ["Mo", 0.5773, 0.8262, 0.0662], ["Se", 0.2428, 0.4953, 0.9976], ["Se", 0.2438, 0.4946, 0.1343], ["Mo", 0.5758, 0.3253, 0.0678], ["Se", 0.2437, 0.9926, 0.9997], ["Se", 0.2493, 0.9954, 0.1317], ["Mo", 0.7419, 0.6581, 0.0669], ["Se", 0.4116, 0.3282, 0.9981], ["Se", 0.4088, 0.3314, 0.1335], ["Mo", 0.9107, 0.9936, 0.0674], ["Se", 0.5787, 0.6608, 0.9974], ["Se", 0.5758, 0.6598, 0.1345], ["Mo", 0.7441, 0.1609, 0.0672], ["Se", 0.4113, 0.8263, 0.9976], ["Se", 0.4114, 0.8265, 0.1345], ["Mo", 0.9099, 0.4933, 0.068], ["Se", 0.5795, 0.162, 0.9984], ["Se", 0.5776, 0.1594, 0.1357], ["Mo", 0.0752, 0.8247, 0.0678], ["Se", 0.7418, 0.4898, 0.0002], ["Se", 0.7423, 0.4927, 0.1363], ["Mo", 0.077, 0.3282, 0.0661], ["Se", 0.7445, 0.9944, 0.9987], ["Se", 0.7432, 0.9928, 0.1351], ["O", 0.7179, 0.9654, 0.4755], ["Ga", 0.286, 0.1253, 0.6024], ["O", 0.6362, 0.2477, 0.7403], ["O", 0.6344, 0.8347, 0.5893], ["Ga", 0.8877, 0.5434, 0.5174], ["O", 0.6471, 0.4337, 0.8266], ["O", 0.2573, 0.8822, 0.2697], ["O", 0.1483, 0.9493, 0.7682], ["O", 0.0753, 0.2251, 0.6756], ["Ga", 0.7267, 0.9956, 0.3106], ["Ga", 0.3265, 0.0653, 0.4871], ["O", 0.1664, 0.4263, 0.5664], ["Ga", 0.7461, 0.3952, 0.6957], ["O", 0.811, 0.7352, 0.3992], ["Ga", 0.0568, 0.2483, 0.6006], ["Ga", 0.2885, 0.1365, 0.3676], ["Ga", 0.2439, 0.023, 0.2395], ["O", 0.6536, 0.4872, 0.7092], ["Ga", 0.5382, 0.774, 0.7705], ["Ga", 0.3126, 0.5848, 0.3069], ["O", 0.3895, 0.315, 0.3418], ["O", 0.2165, 0.2375, 0.5811], ["Ga", 0.571, 0.1478, 0.3843], ["Ga", 0.7524, 0.7469, 0.3253], ["O", 0.4101, 0.2362, 0.663], ["O", 0.8971, 0.1074, 0.2877], ["O", 0.3507, 0.6518, 0.7649], ["O", 0.6343, 0.5731, 0.3102], ["O", 0.9182, 0.4716, 0.721], ["O", 0.7137, 0.2013, 0.5319], ["O", 0.1954, 0.6993, 0.5908], ["O", 0.654, 0.3363, 0.3613], ["O", 0.9237, 0.8595, 0.3025], ["O", 0.7102, 0.743, 0.5005], ["O", 0.7746, 0.7278, 0.7891], ["Ga", 0.5927, 0.2618, 0.516], ["O", 0.2426, 0.1366, 0.4395], ["O", 0.1815, 0.7551, 0.7126], ["O", 0.4235, 0.2178, 0.8277], ["Ga", 0.8222, 0.3718, 0.3866], ["O", 0.9401, 0.3337, 0.6291], ["O", 0.1527, 0.0143, 0.6611], ["O", 0.4764, 0.7101, 0.4591], ["O", 0.9317, 0.872, 0.5826], ["Ga", 0.0246, 0.0447, 0.2777], ["O", 0.594, 0.7053, 0.7163], ["O", 0.1486, 0.5108, 0.6716], ["O", 0.977, 0.6444, 0.2897], ["Ga", 0.6021, 0.2506, 0.813], ["O", 0.8413, 0.9591, 0.6745], ["O", 0.4546, 0.8674, 0.5425], ["O", 0.6819, 0.8381, 0.2672], ["Ga", 0.4817, 0.9136, 0.6153], ["O", 0.1055, 0.3676, 0.776], ["O", 0.6685, 0.2844, 0.636], ["O", 0.7449, 0.1967, 0.4145], ["Ga", 0.5538, 0.6895, 0.6404], ["Ga", 0.3975, 0.5216, 0.4417], ["Ga", 0.2384, 0.9357, 0.6982], ["Ga", 0.0267, 0.9043, 0.5172], ["Ga", 0.4718, 0.4077, 0.6862], ["Ga", 0.8186, 0.9378, 0.5988], ["O", 0.8854, 0.1139, 0.5761], ["O", 0.4285, 0.1882, 0.5485], ["O", 0.4568, 0.5204, 0.5239], ["Ga", 0.0123, 0.3533, 0.705], ["O", 0.2027, 0.6397, 0.3511], ["O", 0.2016, 0.6274, 0.4702], ["Ga", 0.77, 0.2112, 0.6032], ["O", 0.1945, 0.9956, 0.5448], ["O", 0.7996, 0.6441, 0.9051], ["O", 0.4042, 0.5056, 0.261], ["O", 0.27, 0.8816, 0.4717], ["O", 0.9116, 0.5782, 0.5962], ["Ga", 0.9413, 0.6966, 0.4185], ["Ga", 0.0524, 0.5464, 0.307], ["O", 0.9385, 0.3739, 0.3359], ["Ga", 0.6238, 0.5588, 0.497], ["Ga", 0.6667, 0.0189, 0.829], ["O", 0.1668, 0.0285, 0.3156], ["Ga", 0.0302, 0.0506, 0.6972], ["O", 0.6527, 0.0526, 0.6446], ["O", 0.6346, 0.8374, 0.8363], ["O", 0.9772, 0.4529, 0.5291], ["O", 0.9753, 0.6687, 0.8093], ["Ga", 0.9846, 0.1896, 0.7977], ["Ga", 0.3279, 0.4204, 0.5726], ["O", 0.415, 0.5928, 0.3678], ["O", 0.963, 0.7263, 0.4943], ["Ga", 0.2681, 0.7652, 0.5248], ["Ga", 0.2886, 0.4733, 0.7867], ["Ga", 0.5825, 0.8181, 0.515], ["Ga", 0.4081, 0.9221, 0.3131], ["Ga", 0.3138, 0.0499, 0.8024], ["Ga", 0.1098, 0.4374, 0.4899], ["O", 0.694, 0.8658, 0.3702], ["O", 0.145, 0.2355, 0.2625], ["O", 0.6121, 0.9587, 0.7542], ["O", 0.5404, 0.4855, 0.4303], ["Ga", 0.8848, 0.7117, 0.6191], ["Ga", 0.7932, 0.6068, 0.8342], ["Ga", 0.004, 0.6525, 0.7347], ["O", 0.844, 0.0771, 0.8448], ["O", 0.967, 0.0303, 0.7682], ["O", 0.6063, 0.1242, 0.8542], ["Ga", 0.2338, 0.7544, 0.4116], ["O", 0.355, 0.4476, 0.852], ["O", 0.5038, 0.1613, 0.4538], ["O", 0.6956, 0.4519, 0.5172], ["Ga", 0.0709, 0.8227, 0.3102], ["O", 0.713, 0.6759, 0.635], ["Ga", 0.2792, 0.6712, 0.6951], ["Ga", 0.5082, 0.7739, 0.3885], ["O", 0.4362, 0.7635, 0.6578], ["Ga", 0.5114, 0.1511, 0.6819], ["O", 0.4078, 0.0774, 0.3485], ["O", 0.3984, 0.4126, 0.7525], ["Ga", 0.8007, 0.1503, 0.4791], ["O", 0.4272, 0.5035, 0.6369], ["O", 0.4221, 0.7665, 0.2824], ["O", 0.9554, 0.8961, 0.8697], ["O", 0.9237, 0.7319, 0.6953], ["O", 0.388, 0.2049, 0.2426], ["Ga", 0.751, 0.0434, 0.7049], ["O", 0.1025, 0.7998, 0.3849], ["O", 0.9846, 0.2474, 0.4734], ["O", 0.0851, 0.2041, 0.3676], ["O", 0.415, 0.8639, 0.3854], ["O", 0.3838, 0.996, 0.6389], ["O", 0.3956, 0.0314, 0.7412], ["Ga", 0.7413, 0.6787, 0.7145], ["Ga", 0.0622, 0.5221, 0.6004], ["O", 0.2287, 0.387, 0.4575], ["Ga", 0.0413, 0.2858, 0.3125], ["O", 0.2369, 0.9273, 0.862], ["O", 0.8662, 0.202, 0.74], ["Ga", 0.3233, 0.322, 0.2726], ["O", 0.0814, 0.9897, 0.216], ["O", 0.9769, 0.9888, 0.4646], ["O", 0.8888, 0.5181, 0.432], ["Ga", 0.5694, 0.4392, 0.3611], ["Ga", 0.1037, 0.1917, 0.4403], ["O", 0.1156, 0.2008, 0.857], ["Ga", 0.0588, 0.852, 0.8299], ["Ga", 0.4659, 0.3961, 0.8212], ["O", 0.6005, 0.0457, 0.3172], ["Ga", 0.7994, 0.8683, 0.4425], ["Ga", 0.834, 0.9047, 0.8236], ["O", 0.1451, 0.4632, 0.2765], ["H", 0.5042, 0.7836, 0.2635], ["H", 0.4982, 0.5437, 0.2761], ["H", 0.7273, 0.8556, 0.2323], ["H", 0.4541, 0.2092, 0.2688], ["H", 0.2028, 0.2812, 0.8633], ["H", 0.2518, 0.962, 0.8993], ["H", 0.0685, 0.1586, 0.8907], ["H", 0.855, 0.7424, 0.9062]]}, "definitions": "The barrier for holes is the channel's valence edge less the insulator's, and that for electrons is the insulator's conduction edge less the channel's. By our own rule, the glass's valence edge passes over one filled level for every 20 anions, which in oxides usually puts it 0.2 to 0.7 eV under the highest, and with nitrogen can put it further. Its conduction edge passes over up to as many empty levels that are spread over fewer than ten atoms.", "run_times": ["r²SCAN and HSE06 on the channel in our DFT code, 2 runs (3 to 12 atoms): 10 to 58 s each on 16 vCPUs (AMD EPYC).", "melt, quench and vibrations of the glass with PET-MAD, 6 runs (125 atoms): 2,142 to 2,286 s each on 4 vCPUs (AMD EPYC).", "r²SCAN relaxation of the glass in our DFT code, 6 runs (125 atoms): 135 to 645 s each on 16 vCPUs (AMD EPYC, Intel Xeon).", "levels of the glass in our DFT code, once with HSE06 and twice with dielectric-dependent PBE0, 6 runs (125 atoms): 434 to 827 s each on 16 vCPUs (AMD EPYC).", "melt and quench of the film with PET-MAD, 16 runs (157 atoms): 2,646 to 3,785 s each on 4 vCPUs (AMD EPYC).", "relaxation of the sheet on the film with PET-MAD and D3, 16 runs (193 atoms): 427 to 853 s each on 4 vCPUs (AMD EPYC, Intel Xeon).", "r²SCAN+rVV10 relaxation of the stack in our DFT code, 15 runs (193 atoms): 81 to 171 s each on 16 vCPUs (AMD EPYC, Intel Xeon).", "r²SCAN+rVV10 relaxation of the stack in our DFT code, with no result as it stopped with an error, 2 runs: 254 to 719 s each on 16 vCPUs (AMD EPYC, Intel Xeon)."]}